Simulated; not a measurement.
{"formula": "Nb3S4", "space_group": "C2/m", "property": "plasma frequency and Fermi velocity", "method": {"name": "r²SCAN", "program": "The DFT code and BoltzTraP2 26.3.1", "known_error": "In our tests on 28 metals, its plasma frequencies missed the measured ones by 13% in the median and were mostly too high, most of all in the magnets Fe and FeSn, at 1.7 and 2.6 times the measured."}, "notes": ["BoltzTraP2 interpolated the bands from 9478 irreducible k-points. The sums over the Fermi surface are at 300 K, without spin–orbit coupling, averaged over magnetic domains. The plasma frequency is Drude's, unscreened. All electrons are taken to have one mean free path λ, which isn't calculated. Correlations that make electrons heavier are left out.", "These are the figures of the magnetic order that is given, and can change much with that order.", "The remaining notes are on the crystal's structure and ground state.", "r²SCAN can give a metal moments that are too large, or that the real one lacks, and can choose the wrong order."], "caution": "Some of these results are doubtful; see the notes after them.", "structure": {"cell": {"a": 13.53, "b": 3.369, "c": 6.075, "beta": 114.4}, "sites": [["Nb", "2a", 0, 0, 0], ["Nb", "4i", 0.2585, 0, 0.3182], ["S", "4i", 0.1081, 0, 0.4479], ["S", "4i", 0.3608, 0, 0.0201]], "relaxed_in": "r²SCAN", "starting_structure": "a calculated one from the Alexandria database"}, "values": {"plasma_frequency_eV": 0.96, "rms_fermi_velocity_1e5_m_per_s": 2.25, "resistivity_times_mean_free_path_1e-16_ohm_m2": 137, "lowest_plasma_frequency_eV": 0.43, "highest_plasma_frequency_eV": 1.3, "resistivity_times_mean_free_path_along_best_axis_1e-16_ohm_m2": 78.3, "resistivity_times_mean_free_path_along_worst_axis_1e-16_ohm_m2": 488}, "ground_state": {"method": "r²SCAN", "program": "dft", "energy_above_hull_meV_per_atom": 52, "magnetic_order": "antiferromagnetic"}, "notes_on_the_results": {"notes": ["The plasma frequency is 1.30 eV along b, 0.94 at 28° from the normal to the ab plane and 0.43 at 9° from [10−1], with a root mean square of 0.96. On their own k-mesh, these sums have 0.12 states per eV and atom at the Fermi level.", "The resistivity times λ is 78.3 × 10⁻¹⁶ Ω m² along b, 143 at 30° from the normal to the ab plane and 488 at 11° from [10−1], with a harmonic mean of 137.", "In this method it has few carriers, whose number rests on a slight overlap of the bands, so these figures are only rough.", "The remaining notes are on the crystal's structure and ground state.", "The crystal lies 52 meV per atom above another structure of this formula, one from the Materials Project in space group P6_3/m.", "The ground state's bands, in r²SCAN, touch or overlap only slightly, and that functional can close a real gap."]}, "run_times": {"this_property": ["r²SCAN single point with band energies, 23 runs (14 atoms, 480 k-points, spin-polarised): from 40 s (bands at 813 k-points) to 84 s (bands at 862 k-points) on 16 vCPUs (AMD EPYC), summing to 24 min.", "BoltzTraP2, band interpolation and Boltzmann transport, 3 runs (14 atoms, 8 bands): from 4 s (172 irreducible k-points) to 9 s (1,184 irreducible k-points) on 4 vCPUs (AMD EPYC), summing to 18 s.", "BoltzTraP2, band interpolation and Boltzmann transport, 2 runs (14 atoms, 8 bands): 21 s (3,250 irreducible k-points) and 4.5 min (9,478 irreducible k-points) on 32 vCPUs (AMD EPYC).", "Together these used 9.1 vCPU-hours."]}}